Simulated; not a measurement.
{"formula": "K3CuZn2F9", "space_group": "C2/m", "property": "effective masses", "method": {"name": "r²SCAN without spin–orbit coupling or phonons, as the bare bands' conductivity masses, averaged over each edge's carriers at 300 K", "program": "The DFT code and BoltzTraP2 26.3.1"}, "notes": ["A carrier's mass is the harmonic mean over directions.", "The distance to the next band is the least at one k-point, among the states within 0.1 eV of the edge.", "The moments are held in their order, which a real crystal may have lost at 300 K. Another order, even of nearly the same energy, can halve or double a heavy mass.", "Values are capped at 50 mₑ. A heavier mass is only rough, and the interpolation's noise can make it far too light.", "The remaining notes are on the crystal's structure and ground state.", "r²SCAN can choose the wrong magnetic order, or give one to a crystal that really has none."], "caution": "Some of these results are doubtful; see the notes after them.", "structure": {"cell": {"a": 9.834, "b": 5.756, "c": 7.003, "beta": 91.35}, "sites": [["K", "2a", 0, 0, 0], ["K", "4i", 0.3362, 0, 0.334], ["Cu", "2c", 0, 0, 0.5], ["Zn", "4i", 0.3311, 0, 0.8332], ["F", "2b", 0, 0.5, 0], ["F", "4e", 0.25, 0.25, 0], ["F", "4i", 0.1534, 0, 0.6688], ["F", "8j", 0.0918, 0.2542, 0.3345]], "relaxed_in": "r²SCAN", "starting_structure": "a calculated one from the Alexandria database"}, "values": {"electron_mass_mₑ": 7.3, "electron_masses_by_direction_mₑ": {"along b": 4.1, "at 18° from [101]": 6.2, "along [10−1]": "over 50"}, "electron_density_of_states_mass_mₑ": 6.9, "effective_density_of_conduction_states_at_300_K_per_cm3": 4.6e+20, "distance_to_the_next_conduction_band_of_its_spin_eV": 2.67, "hole_mass_mₑ": 2.9, "hole_masses_by_direction_mₑ": {"along b": 1.5, "at 19° from [10−1]": 2.7, "along [101]": "over 50"}, "hole_density_of_states_mass_mₑ": 4.5, "effective_density_of_valence_states_at_300_K_per_cm3": 2.4e+20, "distance_to_the_next_valence_band_of_its_spin_eV": 0.58}, "ground_state": {"method": "r²SCAN", "program": "dft", "energy_above_hull_meV_per_atom": 13, "magnetic_order": "antiferromagnetic"}, "notes_on_the_results": {"notes": ["Electrons: 4.08 mₑ along b, 6.25 at 18° from [101] and 120 along [10−1], with a harmonic mean of 7.26. Their density-of-states mass, with all bands and valleys, is 6.94 mₑ. At the edge's own wavevector, the next band of its spin lies 3.70 eV higher. Among the states within 0.1 eV of the edge, that vertical distance falls to about 2.67 eV.", "Holes: 1.51 mₑ along b, 2.72 at 19° from [10−1] and 68000 along [101], with a harmonic mean of 2.91. Their density-of-states mass, with all bands and valleys, is 4.54 mₑ. At the edge's own wavevector, the next band of its spin lies 0.58 eV lower. Among the states within 0.1 eV of the edge, that vertical distance is no smaller.", "The gap of these bands, 0.88 eV, is well under HSE06's, 4.01, but HSE06 can overstate the gaps of such compounds, so either may be the nearer.", "The magnetic cell is twice as large as the crystal's primitive cell. That folds the bands, so the next band can be the same one, brought from another wavevector.", "The remaining notes are on the crystal's structure and ground state.", "The crystal's relaxation began in space group P-3m1 with 15 atoms in the primitive cell, and didn't keep that symmetry.", "Without a U, the gap in r²SCAN of a compound with moments on an open d shell can be several times too narrow."], "on_the_method": {"known_error": "We have no test on magnets or on bands as narrow as its electrons', whose masses depend strongly on the functional, and whose real carriers often hop as small polarons."}}, "run_times": {"this_property": ["r²SCAN single point with band energies, 5 runs (30 atoms, 108 k-points, spin-polarised): from 66 s (bands at 40 k-points) to 3.1 min (bands at 184 k-points) on 16 vCPUs, summing to 12 min.", "BoltzTraP2, band interpolation and Boltzmann transport (30 atoms, 4 bands, 354 irreducible k-points): 3 s on 4 vCPUs (AMD EPYC).", "Together these used 3.1 vCPU-hours."]}}